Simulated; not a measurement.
{"formula": "Rb2PbTeS", "space_group": "P2_1/m", "property": "spin–orbit splittings at the band edges", "method": {"name": "r²SCAN with spin–orbit coupling", "program": "dft", "known_error": "In our tests on 11 semiconductors with no atom heavier than tellurium, r²SCAN's split-off energies were typically 5% under the measured ones (in Carrier and Wei, arXiv:cond-mat/0403409), while its gaps are usually too narrow, and its spin splittings have had only one test against measurement (Sakano et al., arXiv:1205.3005)."}, "notes": ["The bands, and so the gap, were made self-consistent with spin–orbit coupling, with no atom moved.", "The crystal has an inversion, which with time reversal keeps every level twofold, so no band's spins are split.", "Coordinates of k are in the reciprocal axes of the conventional cell.", "The remaining notes are on the crystal's structure and ground state.", "Without spin–orbit coupling, the gap in r²SCAN+rVV10 of a compound of Pb, Bi or Po can be far wider than the real one, as it is in PbTe and Bi₂Te₃.", "With spin–orbit coupling a gap in r²SCAN+rVV10 is usually too narrow, so it needn't be nearer the real one than the gap without."], "values": {"r²SCAN_gap_without_the_coupling_eV": 1.45, "r²SCAN_gap_with_the_coupling_eV": 1.24, "valence_top_at": "near k = (0.5, 0.12, 0)", "conduction_bottom_at": "near k = (0.21, 0, −0.37)", "valence_spin_splitting_meV": 0, "valence_spin_splitting_coefficient_α_eV_Å": 0, "conduction_spin_splitting_meV": 0, "conduction_spin_splitting_coefficient_α_eV_Å": 0}, "structure": {"cell": {"a": 9.295, "b": 4.585, "c": 10.02, "beta": 103.94}, "sites": [["Rb", "2e", 0.1351, 0.25, 0.3955], ["Rb", "2e", 0.2856, 0.25, 0.8902], ["Pb", "2e", 0.5129, 0.25, 0.3711], ["Te", "2e", 0.6518, 0.25, 0.8122], ["S", "2e", 0.781, 0.25, 0.3506]], "relaxed_in": "r²SCAN+rVV10", "starting_structure": "a calculated one from the Alexandria database"}, "ground_state": {"method": "r²SCAN+rVV10", "program": "dft", "energy_above_hull_meV_per_atom": 17, "magnetic_order": "none"}, "notes_on_the_results": {"notes": ["Without the coupling, neither edge is a threefold level that lies clear of the other bands, so no split-off energy is given."]}, "run_times": {"this_property": ["r²SCAN single point, 2 runs (10 atoms): 6 s (30 k-points) and 14 s (100 k-points) on 4 vCPUs (Intel Xeon).", "r²SCAN single point with band energies (10 atoms, 30 k-points, bands at 70 k-points): 10 s on 16 vCPUs (Intel Xeon).", "r²SCAN single point with band energies, 2 runs (10 atoms, 30 k-points): 9 s (bands at 15 k-points) and 15 s (bands at 44 k-points) on 4 vCPUs (Intel Xeon).", "r²SCAN+SOC single point with band energies (10 atoms, 30 k-points, with a search for the band edges over many further k-points): 19 s on 16 vCPUs (Intel Xeon).", "Together these used 11 vCPU-minutes."]}}